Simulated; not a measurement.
{"formula": "Ti3RhC", "space_group": "Cmcm", "property": "optical response and colour of a metal", "method": {"name": "r²SCAN", "program": "dft", "known_error": "In our tests on 21 metals, its reflectance near 633 nm missed the measured one by 4 percentage points in the median, but by 19 to 28 in copper, TiN and AuAl₂, and in an earlier test by 38 in VN."}, "notes": ["The spectrum is that of independent particles, without local fields or spin–orbit coupling. The free electrons' damping isn't calculated, but taken as 0.1 eV. The transitions between bands are smeared by 0.1 eV, and their lifetimes, which would smooth peaks and dips, are left out.", "A reflectance is a flat surface's at normal incidence, and the colour is that of its mirror reflection in daylight. They and ε are means over polarisations. The film is free-standing and has that mean ε, and the sunlight is AM1.5G. The sphere is far smaller than the wavelength, and a value for a range is a mean over photon energy. The dip is the lowest clear local minimum from 390 to 750 nm, and its place is only rough.", "The lowest plasmon is taken as the first energy at which ε₁ rises through zero with an ε₂ under 2, or under 5 if that zero is sharp. The strongest peak of energy loss can lie far higher. Over 8 eV ε₁ often grazes zero, so the plasmon can be many eV wide, and another zero could have counted. Its energy hasn't been tested against measurement."], "structure": {"cell": {"a": 3.026, "b": 11.123, "c": 8.192}, "sites": [["Ti", "4c", 0, 0.0499, 0.25], ["Ti", "8f", 0, 0.374, 0.0536], ["Rh", "4c", 0, 0.7449, 0.25], ["C", "4a", 0, 0, 0]], "relaxed_in": "r²SCAN", "starting_structure": "a calculated one from the Alexandria database"}, "values": {"unscreened_plasma_energy_of_free_electrons_eV": 2.77, "least_unscreened_plasma_energy_over_polarisations_eV": 2.4, "polarisation_of_plasmon_and_onset": "along a", "lowest_plasmon_eV": 11.34, "interband_onset_eV": null, "reflectance_percent": {"450 nm": 48, "550 nm": 52, "633 nm": 56, "650 nm": 56}, "permittivity_at_633_nm": {"ε1": -0.57, "ε2": 22}, "dip_in_reflectance": {"wavelength_nm": 430, "reflectance_percent": 47}, "interband_ε2": {"0.5 eV": 54, "0.75 eV": 50, "1 eV": 42, "1.25 eV": 38, "1.5 eV": 31, "2 eV": 21, "3 eV": 17, "5 eV": 9.6}, "plasmonic_quality_−ε1/ε2_at_633_nm": 0.03, "colour_CIELAB": {"L*": 77, "a*": 2, "b*": 4, "C*": 5}, "sunlight_absorbed_by_an_opaque_piece_percent": 43, "daylight_through_a_10_nm_film_percent": 24, "width_of_hyperbolic_range_eV": 0.0, "absorption_of_a_small_sphere_in_water_um2_per_um3": {"400 to 700 nm": 13, "700 to 1350 nm": 4.4}, "mean_interband_ε2_from_800_to_2500_nm": 42}, "ground_state": {"method": "r²SCAN", "program": "dft", "energy_above_hull_meV_per_atom": 58, "magnetic_order": "none"}, "notes_on_the_results": {"notes": ["The free electrons' plasma energy is 2.77 eV (3.0 along a, 2.4 along b and 2.8 along c). The plasmon is given for light polarised along a, where the crystal conducts best. That polarisation's ε₁ first rises through zero at 0.42 eV, but with an ε₂ of 70 that is too damped to count as a plasmon. The lowest zero that is sharp, or has little loss, is the plasmon at 11.34 eV.", "For light polarised along a, the ε₂ of the transitions between bands is already over 1 at 0.3 eV, the lowest energy that is looked at, so no onset is given. A clear window, in which it stays under 1 just above the plasmon, is looked for only where the plasmon lies under 5 eV.", "At 633 nm, by axis, ε is −4.4 + 27i along a, 5.8 + 18i along b and −3.1 + 21i along c. Depending on the polarisation, it reflects 61% along a, 48% along b and 58% along c, a contrast of 13 points.", "The absorption of a small sphere of it in water has no strong, clear peak between 0.5 and 5 eV, but rises to 57 μm² per μm³ by 5 eV. The sphere's plasmon needs ε₁ near −3.5 and a small ε₂.", "From 1.09 eV to 4.01 eV, ε₁ is negative for one polarisation and positive for another, and that is the widest of several such stretches. But to count as hyperbolic it has to be larger in size than ε₂ in both, and no such range is 0.05 eV wide. Within that stretch it comes nearest at 2.36 eV, where ε is −4.4 + 20i along a, 5.5 + 18i along b and 1.5 + 13i along c."]}, "run_times": {"this_property": ["r²SCAN single point with independent-particle optics (10 atoms, 432 k-points, 216-point k-mesh for the optics, 142 bands, k·p interpolation between the k-points): 1.7 min on 4 vCPUs (AMD EPYC)."]}}